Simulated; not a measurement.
{"material": "amorphous Sn₅₂Ga₂₄Zn₂₄ oxide", "family": "amorphous oxide semiconductors", "design": {"base": "Sn", "second": "Ga", "second_percent": 24, "third": "Zn", "third_percent": 24, "fourth": null, "fourth_percent": 0}, "nominal_atomic_percent": {"Ga": 9.09, "O": 62.12, "Sn": 19.7, "Zn": 9.09}, "method": "One cell of this glass, which learned potentials quenched from the melt and DFT then relaxed. One cell's values scatter about the glass's. Springs kept the hot anions from pairing. So fast a quench leaves more disorder than a real glass has, and the composition may really crystallise or unmix. VASP then calculated the cells in r²SCAN+rVV10 at one k-point, without spin. A cell counts as relaxed if no force is over 0.15 eV/Å. A learned potential proposes how the ions follow a strain or a field, and directions in which it slides are pinned. That can leave one cell's modulus a fifth too high. The moduli are Voigt's averages, an upper bound. Neighbours are counted within 1.32 times the cation's usual distance to its three nearest anions, and their means are over the cations. The mean bond length averages each kind of bond's median. The formation energy is from the elements' crystals and molecules, whose runs had their own cutoff and k-meshes, with no correction. The electrons' responses are plain r²SCAN's. ε∞ is from our DFT code, by perturbation theory on a 3×3×3 mesh, with the cells as VASP had relaxed them. The ions' part of κ is VASP's, with Born charges from a finite field at one k-point. The spectrum is VASP's, of independent electrons on a 3×3×3 mesh, with the empty bands raised by HSE06's shift. Tauc's line is fitted where α is 30,000 to 200,000 per cm, and no gap is given where it ends well below the cells' lowest transitions. The index is at 633 nm, from our DFT code's ε∞, with that spectrum's dispersion.", "check_against_measurements": {"summary": "Against measurements on dense films and bulk glasses of oxides and oxynitrides, this method's mean error, and its root-mean-square error in a change, were: density 1% low and 5% (45 cases); Young's modulus 18% low and 21% (29 cases); index 1% high and 3% (34 cases); dielectric constant κ 3% low and 37% (76 cases); Tauc gap 13% low and 23% (31 cases, and 1 with no value). Over amorphous materials of all sorts, they were 1% high and 2% for 50 bond lengths, and 1% high and 13% for 53 coordination numbers. No formation energy or thermal conductivity was compared. Those cases had ε∞ from VASP's finite field at one k-point, so the index and κ with our DFT code's ε∞ haven't been compared with measurements.", "properties": {"density": {"bar": "met", "least_change_taken_as_resolved": "12%"}, "Young's modulus": {"bar": "missed, with an error in a change of 21% (23% among films), against a bar of 11% and 64% for predicting no change", "least_change_taken_as_resolved": "26%"}, "refractive index": {"bar": "missed, with an error in a change of 4.1% among films, against a bar of 3.5% and 19% for predicting no change", "least_change_taken_as_resolved": "7%"}, "dielectric constant κ": {"bar": "missed, with an error in a change of 37% (45% among films), against a bar of 15% and 90% for predicting no change", "least_change_taken_as_resolved": "57%"}, "mean bond length": {"bar": "missed, with an error in a change of 2.7% among films, against a bar of 2% and 22% for predicting no change", "least_change_taken_as_resolved": "4%"}, "mean coordination number": {"bar": "missed, with an error in a change of 13% (15% among films), against a bar of 10% and 69% for predicting no change", "least_change_taken_as_resolved": "17%"}}}, "atoms_in_the_cell": {"Ga": 8, "O": 61, "Sn": 20, "Zn": 9}, "density_g_per_cm3": 6.192, "youngs_modulus_gpa": 117.94, "mean_coordination": 5.216, "mean_bond_length_angstrom": 2.031, "formation_energy_ev_per_atom": -1.774, "static_dielectric_constant": 13.88, "refractive_index": 2.092, "bulk_modulus_gpa": 119.31, "shear_modulus_gpa": 44.164, "electronic_dielectric_constant": 4.158, "hse06_gap_between_levels_at_gamma_ev": 2.129, "failures": [], "structure_from_the_learned_potential": {"cubic_cell_side_angstrom": 10.662, "positions_angstrom": {"Ga": [[3.986, 3.152, 2.576], [9.564, 2.074, 0.999], [8.624, 2.055, 3.914], [6.857, 6.299, 9.978], [3.417, 9.974, 2.977], [1.751, 4.556, 4.596], [0.925, 1.587, 3.362], [6.631, 5.288, 3.929]], "O": [[2.606, 4.383, 6.441], [9.011, 8.884, 0.362], [1.159, 8.511, 0.75], [8.859, 3.113, 5.459], [6.198, 3.767, 4.993], [2.052, 0.144, 3.851], [8.289, 8.797, 8.181], [8.031, 1.746, 2.11], [6.203, 6.951, 8.344], [10.036, 0.824, 4.404], [3.954, 1.986, 10.471], [5.047, 10.165, 3.841], [3.851, 9.903, 6.781], [0.662, 5.734, 9.794], [8.247, 3.222, 8.234], [0.333, 0.829, 1.4], [7.82, 4.626, 2.671], [2.383, 2.276, 2.292], [5.517, 2.198, 2.248], [6.251, 7.19, 0.753], [10.12, 6.716, 1.745], [6.172, 8.754, 6.279], [3.568, 4.004, 4.142], [1.351, 5.04, 2.134], [5.685, 4.09, 7.477], [8.704, 6.194, 9.963], [2.912, 7.78, 8.652], [9.343, 0.691, 7.229], [6.348, 4.513, 10.36], [7.139, 1.023, 4.625], [1.839, 0.497, 9.419], [6.29, 10.196, 1.034], [0.366, 8.37, 3.699], [1.12, 2.81, 4.824], [0.247, 8.973, 9.058], [2.982, 6.736, 0.846], [3.424, 10.374, 1.118], [0.23, 3.332, 7.876], [3.363, 4.895, 9.187], [0.711, 6.385, 7.089], [10.48, 5.367, 4.387], [9.239, 1.097, 10.066], [4.018, 6.859, 6.477], [4.279, 1.519, 5.404], [2.085, 6.414, 4.403], [1.39, 1.119, 6.904], [10.118, 2.885, 2.777], [4.041, 4.365, 1.175], [3.814, 2.479, 7.918], [3.235, 8.187, 3.024], [1.53, 3.043, 10.32], [1.019, 9.114, 6.398], [5.283, 6.302, 3.39], [6.399, 1.868, 9.91], [6.36, 0.723, 7.556], [9.461, 3.832, 0.386], [7.302, 6.02, 5.488], [4.589, 9.379, 9.495], [9.24, 8.205, 5.742], [8.712, 5.589, 7.484], [7.829, 9.489, 3.039]], "Sn": [[7.521, 4.227, 6.554], [4.374, 3.408, 5.973], [1.917, 2.314, 8.432], [9.65, 4.575, 9.087], [4.987, 3.458, 9.321], [7.664, 7.413, 6.888], [4.748, 8.317, 7.724], [9.89, 4.875, 2.451], [5.103, 0.357, 10.421], [10.243, 7.454, 10.475], [10.45, 2.108, 6.19], [9.943, 9.418, 7.332], [2.172, 1.269, 0.602], [0.362, 7.199, 5.324], [5.657, 0.079, 5.811], [6.549, 0.407, 2.79], [2.559, 6.022, 7.639], [1.507, 7.279, 2.392], [7.904, 1.286, 8.614], [2.256, 4.888, 0.298]], "Zn": [[7.45, 8.539, 1.385], [2.034, 9.545, 8.107], [3.97, 7.072, 4.542], [6.865, 3.396, 1.314], [2.617, 0.297, 5.661], [9.519, 9.53, 3.809], [3.004, 8.479, 10.578], [4.757, 6.286, 1.565], [10.331, 10.201, 10.604]]}}, "structure_relaxed_by_dft": {"cubic_cell_side_angstrom": 10.644, "positions_angstrom": {"Ga": [[3.989, 3.146, 2.589], [9.548, 2.066, 0.992], [8.598, 2.068, 3.909], [6.843, 6.292, 9.96], [3.413, 9.958, 2.962], [1.743, 4.553, 4.593], [0.916, 1.583, 3.352], [6.615, 5.269, 3.919]], "O": [[2.588, 4.36, 6.453], [8.987, 8.86, 0.358], [1.155, 8.524, 0.747], [8.839, 3.12, 5.46], [6.193, 3.74, 4.988], [2.035, 0.131, 3.836], [8.266, 8.797, 8.172], [8.016, 1.727, 2.099], [6.191, 6.941, 8.323], [10.013, 0.826, 4.405], [3.954, 1.99, 10.452], [5.041, 10.141, 3.836], [3.839, 9.885, 6.773], [0.673, 5.72, 9.763], [8.228, 3.222, 8.222], [0.342, 0.829, 1.403], [7.815, 4.603, 2.666], [2.381, 2.273, 2.29], [5.509, 2.173, 2.25], [6.215, 7.19, 0.742], [10.12, 6.696, 1.722], [6.164, 8.749, 6.264], [3.565, 4.012, 4.149], [1.351, 5.016, 2.147], [5.672, 4.102, 7.471], [8.693, 6.188, 9.942], [2.907, 7.766, 8.644], [9.32, 0.695, 7.211], [6.349, 4.504, 10.344], [7.137, 1.005, 4.629], [1.845, 0.5, 9.4], [6.287, 10.17, 1.029], [0.348, 8.351, 3.681], [1.118, 2.805, 4.82], [0.247, 8.947, 9.03], [2.959, 6.724, 0.841], [3.425, 10.36, 1.101], [0.225, 3.326, 7.864], [3.366, 4.888, 9.181], [0.7, 6.364, 7.078], [10.44, 5.364, 4.383], [9.243, 1.087, 10.04], [4.011, 6.835, 6.469], [4.262, 1.515, 5.385], [2.078, 6.411, 4.408], [1.38, 1.106, 6.894], [10.099, 2.876, 2.772], [4.042, 4.349, 1.168], [3.822, 2.461, 7.903], [3.236, 8.168, 3.016], [1.528, 3.04, 10.297], [1.017, 9.098, 6.369], [5.268, 6.285, 3.378], [6.401, 1.869, 9.902], [6.341, 0.744, 7.542], [9.446, 3.83, 0.38], [7.268, 6.023, 5.478], [4.601, 9.364, 9.469], [9.214, 8.203, 5.727], [8.709, 5.597, 7.464], [7.817, 9.451, 3.045]], "Sn": [[7.505, 4.236, 6.548], [4.363, 3.399, 5.97], [1.922, 2.315, 8.405], [9.635, 4.571, 9.067], [4.98, 3.46, 9.311], [7.651, 7.41, 6.875], [4.739, 8.3, 7.707], [9.875, 4.865, 2.444], [5.103, 0.358, 10.403], [10.234, 7.444, 10.442], [10.429, 2.111, 6.182], [9.924, 9.411, 7.317], [2.174, 1.276, 0.595], [0.358, 7.196, 5.319], [5.643, 0.081, 5.8], [6.549, 0.389, 2.788], [2.548, 6.009, 7.64], [1.504, 7.273, 2.386], [7.895, 1.285, 8.602], [2.249, 4.874, 0.306]], "Zn": [[7.436, 8.506, 1.391], [2.038, 9.543, 8.086], [3.969, 7.06, 4.534], [6.853, 3.378, 1.301], [2.601, 0.282, 5.642], [9.5, 9.532, 3.829], [3.01, 8.478, 10.56], [4.742, 6.263, 1.556], [10.332, 10.168, 10.616]]}}, "run_times": ["r²SCAN response to a field in our DFT code, 4 runs (98 to 103 atoms): 26 to 29 s each on one H100."]}